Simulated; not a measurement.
{"property": "formation energy and charge levels of a defect in a 2D semiconductor or insulator", "host": "monolayer SnO (litharge type)", "formula": "SnO", "defect": "an adatom of O", "symbol": "O_ad", "series": ["Adatoms on monolayer SnO, with what is put in changing", "Monolayers with O as an adatom, with the host changing"], "method": "Plane-wave PAW DFT in our DFT code, on a free-standing monolayer that repeats only in its plane, with no symmetry and no vibrations. r²SCAN+rVV10 made 94 rough relaxations in a cell of 64 sites at one k-point, from different sites, remade bonds, random moves and net spins, and from the lowest neutral shapes among 120 relaxations in the learned potential PET-MAD and in another. r²SCAN+rVV10 relaxed the lowest few at each charge in the main cell of 100 sites at Γ, and HSE06, which has no dispersion here, relaxed the lowest few of those, and each charge's shape at the next. r²SCAN+rVV10 also tried HSE06's lowest. rev-vdW-DF2 relaxed only r²SCAN+rVV10's lowest, or failing that HSE06's. Each of these three functionals has its own lattice, which is held. Forces were brought under 0.025 eV/Å. The charges from −2 to +2 were tried. The screened hybrid is a single point on HSE06's structure. It is r²SCAN with a share of exact exchange that follows the sheet's calculated screening, from 21% at short range to 100% at long range. Spin–orbit coupling is only in the values that name it, which are single points with any moment along the normal. Each listed charge's lowest state in the main cell was tested by our DFT code's search for lower electronic states. A charged cell is corrected to a lone defect by our own form of the dielectric-slab correction (after Komsa and others, Phys. Rev. X 4, 031044), with r²SCAN+rVV10's static polarisabilities and the far atoms' potentials.", "lab_check_and_known_error": "This kind missed its lab check for levels, sites and ionisation energies, and passed it for the type of doping. The levels were measured by tunnelling in Mo and W dichalcogenides on substrates, while these sheets are free, and are themselves uncertain by 0.1 to 0.35 eV. With spin–orbit shifts added, HSE06's one-electron levels missed 21 measured depths by 0.30 eV on average (14% of the gap, against a mark of 10%), mostly by being shallower, and ordered 87% of clearly different pairs rightly. Its charge transition levels missed 12 by 0.29 eV (15%), the screened hybrid's by 0.27 (14%), and both ordered only 55% rightly. HSE06 had the measured type of doping in 24 of 26 cases, and the site, shape or spin in 10 of 14, some of them measured on thicker crystals, and two hosts' ionisation energies missed by 3% on average. Before doubtful measurements were set aside those were 25 of 29, 10 of 15 and, for three hosts, 6%. No formation energy was checked against a measurement. In r²SCAN+rVV10, and mostly in Mo and W dichalcogenides, a cell about twice as large moved formation energies and levels by 0.02 eV on average (under 1% of the mean energy or gap), though a shallow carrier's can move by 0.2. In that functional VASP repeated 49 formation energies to 0.02 eV on average (0.7% of their mean size), and 99 levels to under 0.01 eV (0.3% of the gap). In 59 cases from across this kind, a search with three times the starts found an HSE06 state that was over 0.1 eV lower (4% of a typical gap) at 10 of 195 charges, by up to 0.85 eV, though at none in a Mo or W dichalcogenide.", "definitions": "A defect counts as named while its guests stay near their sites and no other atom leaves its own by most of a bond. Other defects of the same atoms, such as swaps, weren't searched in full. Charge transition levels are thermodynamic, between the lowest shapes and spins found at each charge, and include the weakly screened energy of charging a sheet in vacuum. Of the band gaps, only the screened hybrid's and G₀W₀'s have that energy too, so a level just beyond another method's edge (a negative depth) can be inside a free sheet's gap. The screened hybrid's depths can be a few tenths of an eV too large, as its gap is mostly wider than G₀W₀'s and lacks spin–orbit coupling. A substrate or a dielectric would narrow the gap, and make donors and acceptors shallower. A carrier spreads over the cell if its mean weight on the outer half of the atoms is over 60% of that on all. A charge that is only such a carrier isn't counted, and a method that doesn't hold a charge has no value for its levels. A defect that is positive at mid-gap acts as a donor, and one that is negative as an acceptor, while a neutral one may still be a deep trap. There two charges are given where a level lies within 0.1 eV, and a neutral defect's spread carrier counts as given up. The screening length is 2π times the in-plane polarisability. One-electron levels are Kohn–Sham eigenvalues above that method's valence band, aligned by the far atoms with no charge correction. They're among the ten bands on either side of the last filled one, less those that spread over the cell. Without spin or spin–orbit coupling each holds two electrons. HSE06's solid reservoirs have r²SCAN+rVV10's cells, which are scaled to its own minimum unless they hold layers, chains or molecules. In a limit that is rich in one of the host's elements, the monolayer sets the other's, and no further compound is considered. A method in which the monolayer is unstable against its elements has no such limits. Heights count from the bent sheet, and nearest atoms are in Å from the defect's middle, with z along the normal. Moments are Hirshfeld's. A small v is a vacancy.", "notes": ["The defects' structures include a slight distortion of the whole sheet.", "O_ad(+2) is counted, in r²SCAN+rVV10 and the runs that start from it, with another shape. There: One Sn lies 0.79 Å inwards and 0.41 Å sideways from a site of Sn, with 5 O at 1.99 (×2), 2.04 (×2) and 2.09 Å and 1 Sn at 2.99 Å. One Sn lies 0.79 Å inwards and 0.40 Å sideways from a site of Sn, with 5 O at 1.98 (×2), 2.04 (×2) and 2.10 Å and 1 Sn at 2.99 Å. One O lies 1.03 Å along the normal from a site of O, with 4 Sn at 2.09 (×2), 2.38 and 2.40 Å. From it, that site's other neighbours are 4 O at 2.70 (×2) and 2.74 (×2) Å. One O lies 1.74 Å along the normal from a site of O, with 2 Sn at 1.99 Å. Of the host's atoms, these have drawn apart: O–Sn from 2.21 to 2.66 Å. The sheet bends by 0.5 Å across the cell.", "O_ad(+2) bends or strains the whole cell, so its energy depends on the cell's size."], "host_values": {"lattice_constants_Å": {"HSE06": [3.778], "r²SCAN+rVV10": [3.755], "rev-vdW-DF2": [3.815]}, "bonds_in_HSE06_Å": {"Sn–O": [2.22]}, "band_gap_eV": {"HSE06": 3.99, "screened hybrid": 5.62, "r²SCAN+rVV10": 3.42, "rev-vdW-DF2": 3.05, "r²SCAN+rVV10 with spin–orbit coupling": 3.41, "G₀W₀ from r²SCAN, on HSE06's structure": 5.5}, "valence_band_from_the_vacuum_eV": {"HSE06": -6.1, "screened hybrid": -7.05, "r²SCAN+rVV10": -5.85, "rev-vdW-DF2": -5.58, "r²SCAN+rVV10 with spin–orbit coupling": -5.86}, "static_screening_length_in_r²SCAN+rVV10_Å": 35.6, "carriers_trapped_by_the_perfect_sheet": {"about": "In the same cells and methods, the sheet with no defect was searched for a pair of holes or of electrons that traps itself, from joined atoms and broken bonds, and in HSE06 for a single carrier, from a few distortions. A positive depth means that they are lower trapped than in the band, and a negative one that the state is metastable. No barrier to trapping was calculated, and none of this was checked against a measurement.", "states": [{"carriers": "an electron", "structure_in_HSE06": "Of the host's atoms, these have drawn apart: O–Sn from 2.22 to 3.40 Å (×2). The sheet bends by 0.2 Å across the cell. The largest moment is 0.62 μB, on Sn.", "transition": "(0/-1)", "below_the_conduction_band_eV": {"HSE06": 0.28, "screened hybrid": 0.99}}, {"carriers": "two electrons", "structure_in_HSE06": "Of the host's atoms, these have drawn together: Sn–Sn from 3.78 to 2.96 Å. Of the host's atoms, these have drawn apart: O–Sn from 2.22 to 3.37 Å (×2) and O–Sn from 2.22 to 3.41 Å (×2). The sheet bends by 0.2 Å across the cell.", "transition": "(0/-2)", "below_the_conduction_band_eV": {"HSE06": 0.14, "screened hybrid": 0.84, "r²SCAN+rVV10": -0.21}}, {"carriers": "a hole", "structure_in_HSE06": "No bond is made or broken. The largest moment is 0.52 μB, on Sn.", "transition": "(+1/0)", "above_the_valence_band_eV": {"HSE06": 0.01, "screened hybrid": 0.78}}, {"carriers": "two holes", "structure_in_HSE06": "One O lies 0.25 Å from the sheet's middle plane, with 1 O at 1.45 Å and 2 Sn at 2.18 and 2.20 Å. A site of O is empty, and around it Sn–Sn is 3.74, 3.85, 3.89, 4.02, 4.16 and 4.33 Å, against 3.54 and 3.78 Å in the perfect sheet. Of the host's atoms, these have drawn apart: O–Sn from 2.22 to 2.68 Å and O–Sn from 2.22 to 2.90 Å. The sheet bends by 0.3 Å across the cell.", "transition": "(+2/0)", "above_the_valence_band_eV": {"HSE06": -1.02, "screened hybrid": -0.39, "r²SCAN+rVV10": -1.55}}]}, "formation_energy_eV_per_formula_unit": {"HSE06": -2.35, "r²SCAN+rVV10": -2.63, "rev-vdW-DF2": -2.62}}, "formation_energy_when_neutral_eV": {"caution": "Some of these results are doubtful; see the notes after them.", "from O₂ gas": {"HSE06": -1.03, "r²SCAN+rVV10": -1.18, "rev-vdW-DF2": -1.05}, "Sn-rich": {"HSE06": 1.32, "r²SCAN+rVV10": 1.45, "rev-vdW-DF2": 1.57}, "O-rich": {"HSE06": -1.03, "r²SCAN+rVV10": -1.18, "rev-vdW-DF2": -1.05}, "notes_on_the_results": {"caution": ["At the charge 0 the adatom has sunk in and pushed the atom under it towards the other face, nearly as a split interstitial, so this isn't a plain adatom's value."]}}, "energy_released_as_the_free_neutral_atom_joins_the_sheet_eV": {"HSE06": 3.75, "r²SCAN+rVV10": 4.01, "rev-vdW-DF2": 4.14}, "charge_with_the_Fermi_level_at_mid_gap": {"HSE06": "0", "screened hybrid": "0", "r²SCAN+rVV10": "0", "rev-vdW-DF2": "0"}, "charges_stable_within_the_gap": {"HSE06": [2, 0, -2], "screened hybrid": [2, 0, -2]}, "charge_transition_levels": [{"transition": "(+2/+1)", "caution": "Some of these results are doubtful; see the notes after them.", "from_the_vacuum_eV": {"HSE06": -5.4, "screened hybrid": -5.64, "r²SCAN+rVV10": -5.76, "rev-vdW-DF2": -5.59, "r²SCAN+rVV10 with spin–orbit coupling": -5.77}, "above_the_valence_band_eV": {"HSE06": 0.7, "screened hybrid": 1.41, "r²SCAN+rVV10": 0.09, "rev-vdW-DF2": -0.01, "r²SCAN+rVV10 with spin–orbit coupling": 0.09}, "below_the_conduction_band_eV": {"HSE06": 3.29, "screened hybrid": 4.21, "r²SCAN+rVV10": 3.33, "rev-vdW-DF2": 3.05, "r²SCAN+rVV10 with spin–orbit coupling": 3.32}, "notes_on_the_results": {"caution": ["At the charge +2 the adatom has sunk in and pushed the atom under it towards the other face, nearly as a split interstitial, so this level may join two forms. At the charge +2, r²SCAN+rVV10 has another shape or spin than HSE06, and rev-vdW-DF2 starts from that. In HSE06 the charge +1 is never the lowest (negative U)."]}}, {"transition": "(+1/0)", "caution": "Some of these results are doubtful; see the notes after them.", "from_the_vacuum_eV": {"HSE06": -5.56, "screened hybrid": -5.65, "r²SCAN+rVV10": -5.61, "rev-vdW-DF2": -5.55, "r²SCAN+rVV10 with spin–orbit coupling": -5.62}, "above_the_valence_band_eV": {"HSE06": 0.54, "screened hybrid": 1.4, "r²SCAN+rVV10": 0.24, "rev-vdW-DF2": 0.04, "r²SCAN+rVV10 with spin–orbit coupling": 0.24}, "below_the_conduction_band_eV": {"HSE06": 3.45, "screened hybrid": 4.22, "r²SCAN+rVV10": 3.17, "rev-vdW-DF2": 3.01, "r²SCAN+rVV10 with spin–orbit coupling": 3.16}, "notes_on_the_results": {"caution": ["At the charge 0 the adatom has sunk in and pushed the atom under it towards the other face, nearly as a split interstitial, so this level may join two forms. In HSE06 the charge +1 is never the lowest (negative U)."]}}, {"transition": "(0/-1)", "caution": "Some of these results are doubtful; see the notes after them.", "from_the_vacuum_eV": {"HSE06": -3.24, "screened hybrid": -3.44, "r²SCAN+rVV10": -3.46, "rev-vdW-DF2": -3.37, "r²SCAN+rVV10 with spin–orbit coupling": -3.47}, "above_the_valence_band_eV": {"HSE06": 2.86, "screened hybrid": 3.61, "r²SCAN+rVV10": 2.4, "rev-vdW-DF2": 2.21, "r²SCAN+rVV10 with spin–orbit coupling": 2.39}, "below_the_conduction_band_eV": {"HSE06": 1.13, "screened hybrid": 2.01, "r²SCAN+rVV10": 1.02, "rev-vdW-DF2": 0.83, "r²SCAN+rVV10 with spin–orbit coupling": 1.02}, "notes_on_the_results": {"caution": ["At the charges 0 and -1 the adatom has sunk in and pushed the atom under it towards the other face, nearly as a split interstitial, so this isn't a plain adatom's value. In HSE06 the charge -1 is never the lowest (negative U)."]}}, {"transition": "(-1/-2)", "caution": "Some of these results are doubtful; see the notes after them.", "from_the_vacuum_eV": {"HSE06": -3.77, "screened hybrid": -3.92, "r²SCAN+rVV10": -3.67, "rev-vdW-DF2": -3.66, "r²SCAN+rVV10 with spin–orbit coupling": -3.7}, "above_the_valence_band_eV": {"HSE06": 2.33, "screened hybrid": 3.13, "r²SCAN+rVV10": 2.18, "rev-vdW-DF2": 1.93, "r²SCAN+rVV10 with spin–orbit coupling": 2.17}, "below_the_conduction_band_eV": {"HSE06": 1.66, "screened hybrid": 2.49, "r²SCAN+rVV10": 1.24, "rev-vdW-DF2": 1.12, "r²SCAN+rVV10 with spin–orbit coupling": 1.24}, "notes_on_the_results": {"caution": ["At the charge -1 the adatom has sunk in and pushed the atom under it towards the other face, nearly as a split interstitial, so this level may join two forms. In HSE06 the charge -1 is never the lowest (negative U)."]}}, {"transition": "(+2/0)", "caution": "Some of these results are doubtful; see the notes after them.", "from_the_vacuum_eV": {"HSE06": -5.48, "screened hybrid": -5.65, "r²SCAN+rVV10": -5.69, "rev-vdW-DF2": -5.57, "r²SCAN+rVV10 with spin–orbit coupling": -5.69}, "above_the_valence_band_eV": {"HSE06": 0.62, "screened hybrid": 1.41, "r²SCAN+rVV10": 0.17, "rev-vdW-DF2": 0.02, "r²SCAN+rVV10 with spin–orbit coupling": 0.17}, "below_the_conduction_band_eV": {"HSE06": 3.37, "screened hybrid": 4.21, "r²SCAN+rVV10": 3.25, "rev-vdW-DF2": 3.03, "r²SCAN+rVV10 with spin–orbit coupling": 3.24}, "notes_on_the_results": {"caution": ["At the charges +2 and 0 the adatom has sunk in and pushed the atom under it towards the other face, nearly as a split interstitial, so this isn't a plain adatom's value. At the charge +2, r²SCAN+rVV10 has another shape or spin than HSE06, and rev-vdW-DF2 starts from that."]}}, {"transition": "(0/-2)", "caution": "Some of these results are doubtful; see the notes after them.", "from_the_vacuum_eV": {"HSE06": -3.5, "screened hybrid": -3.68, "r²SCAN+rVV10": -3.56, "rev-vdW-DF2": -3.51, "r²SCAN+rVV10 with spin–orbit coupling": -3.58}, "above_the_valence_band_eV": {"HSE06": 2.6, "screened hybrid": 3.37, "r²SCAN+rVV10": 2.29, "rev-vdW-DF2": 2.07, "r²SCAN+rVV10 with spin–orbit coupling": 2.28}, "below_the_conduction_band_eV": {"HSE06": 1.4, "screened hybrid": 2.25, "r²SCAN+rVV10": 1.13, "rev-vdW-DF2": 0.98, "r²SCAN+rVV10 with spin–orbit coupling": 1.13}, "notes_on_the_results": {"caution": ["At the charge 0 the adatom has sunk in and pushed the atom under it towards the other face, nearly as a split interstitial, so this level may join two forms."]}}], "agreement_of_the_methods": "HSE06, r²SCAN+rVV10 and rev-vdW-DF2 agree on the sign of the formation energy from the elements, and span 0.15 eV, or 13% of the largest. HSE06, screened hybrid, r²SCAN+rVV10 and rev-vdW-DF2 agree on its charge at mid-gap. From the vacuum, the 4 functionals' (+2/+1) levels span 0.36 eV, or 9% of HSE06's gap. From the vacuum, the 4 functionals' (+1/0) levels span 0.10 eV, or 3% of HSE06's gap. From the vacuum, the 4 functionals' (0/-1) levels span 0.22 eV, or 6% of HSE06's gap. From the vacuum, the 4 functionals' (-1/-2) levels span 0.26 eV, or 7% of HSE06's gap. From the vacuum, the 4 functionals' (+2/0) levels span 0.21 eV, or 5% of HSE06's gap. From the vacuum, the 4 functionals' (0/-2) levels span 0.18 eV, or 5% of HSE06's gap.", "states": [{"charge": 2, "method": "HSE06", "net_spin_μB": 0, "structure": "One O lies 0.83 Å along the normal from a site of O, with 4 Sn at 2.10 (×2) and 2.37 (×2) Å. One O lies 1.91 Å along the normal from a site of O, with 2 Sn at 1.98 Å. Of the host's atoms, these have drawn together: Sn–Sn from 3.78 to 3.01 Å. Of the host's atoms, these have drawn apart: O–Sn from 2.22 to 3.07 Å (×2). The sheet bends by 0.7 Å across the cell.", "Bader_charges_e": ["O -1.34", "O -1.22"], "one_electron_levels_in_the_gap_eV": {"HSE06": ["3.09: empty, 51% on Sn, 49% on O", "3.66: empty, 64% on Sn, 36% on O", "3.69: empty, 70% on Sn, 30% on O", "3.81: empty, 65% on Sn, 35% on O", "3.89: empty, 70% on Sn, 30% on O", "3.95: empty, 70% on Sn, 30% on O"], "r²SCAN+rVV10 with spin–orbit coupling": ["2.19 (×2): empty", "2.93 (×2): empty", "3.19 (×2): empty", "3.26 (×2): empty", "3.30 (×2): empty"]}, "charge_correction_eV": 2.92, "nearest_atoms": ["O 0.00 0.00 -1.44", "O 0.00 0.00 1.30", "Sn -0.18 -1.50 0.02", "Sn 0.18 1.50 0.02", "Sn 2.30 -0.26 -1.94", "Sn -2.31 0.27 -1.94", "O -2.12 -1.42 -0.63", "O 2.12 1.42 -0.63", "O 1.72 -1.92 -0.55", "O -1.72 1.92 -0.55"]}, {"charge": 1, "method": "HSE06", "net_spin_μB": 1, "structure": "One O lies 0.95 Å beyond the sheet's outer plane of atoms, in line with a site of O along the normal, with 2 Sn at 1.93 and 2.09 Å. Of the host's atoms, these have drawn together: Sn–Sn from 3.78 to 3.12 Å. The sheet bends by 0.4 Å across the cell.", "largest_moments_μB": ["Sn 0.50", "O 0.12", "O 0.12", "O 0.06", "O 0.06"], "Bader_charges_e": ["O -1.21"], "one_electron_levels_in_the_gap_eV": {"HSE06": ["0.51: up, filled, 57% on Sn, 43% on O", "3.50: up, empty, 55% on Sn, 45% on O", "3.91: up, empty, 71% on Sn, 29% on O", "2.27: down, empty, 57% on Sn, 43% on O", "3.59: down, empty, 57% on Sn, 43% on O"], "r²SCAN+rVV10 with spin–orbit coupling": ["0.43: filled", "1.62: empty", "2.78: empty", "2.88: empty", "3.32 (×2): empty", "3.34: empty"]}, "charge_correction_eV": 0.73, "nearest_atoms": ["O 0.00 0.00 1.74", "Sn 0.00 1.25 0.27", "Sn 0.03 -1.84 0.74", "O 0.01 -0.44 -0.96", "O 1.92 1.41 -0.40", "O -1.93 1.39 -0.42", "O -1.98 -2.00 -0.06", "O 2.03 -1.95 -0.07"], "next_states_found": [{"higher_by_eV": {"HSE06": 0.06}, "net_spin_μB": 1, "structure": "One O lies 1.14 Å along the normal and 0.37 Å sideways from a site of O, with 3 Sn at 2.00 and 2.18 (×2) Å. From it, that site's other neighbours are 1 Sn at 3.13 Å. One O lies 1.89 Å along the normal and 0.37 Å sideways from a site of O, with 2 Sn at 1.93 and 2.04 Å. The sheet bends by 0.4 Å across the cell."}, {"higher_by_eV": {"HSE06": 0.38}, "net_spin_μB": 1, "structure": "One O lies 1.19 Å along the normal and 0.44 Å sideways from a site of O, with 3 Sn at 2.00, 2.15 and 2.17 Å. From it, that site's other neighbours are 1 Sn at 3.44 Å. One O lies 1.88 Å along the normal and 0.56 Å sideways from a site of O, with 2 Sn at 1.91 and 2.06 Å. Of the host's atoms, these have drawn apart: O–Sn from 2.22 to 2.74 Å. The sheet bends by 0.4 Å across the cell."}]}, {"charge": 0, "method": "HSE06", "net_spin_μB": 0, "structure": "One O lies 1.17 Å along the normal and 0.25 Å sideways from a site of O, with 3 Sn at 2.00 and 2.16 (×2) Å. From it, that site's other neighbours are 1 Sn at 3.41 Å. One O lies 1.90 Å along the normal and 0.38 Å sideways from a site of O, with 2 Sn at 1.91 and 2.07 Å. Of the host's atoms, these have drawn apart: O–Sn from 2.22 to 2.67 Å. The sheet bends by 0.4 Å across the cell.", "Bader_charges_e": ["O -1.35", "O -1.27"], "one_electron_levels_in_the_gap_eV": {"HSE06": ["0.06 (×2): filled, 60% on Sn, 40% on O", "3.67: empty, 57% on Sn, 43% on O", "3.89: empty, 72% on Sn, 28% on O"], "r²SCAN+rVV10 with spin–orbit coupling": ["0.07 (×4): filled", "3.02 (×2): empty", "3.32 (×2): empty"]}, "nearest_atoms": ["O 0.00 0.04 -1.42", "O -0.01 0.17 1.64", "Sn -0.01 1.32 0.12", "Sn 0.01 -1.89 1.39", "Sn -2.10 -0.45 -1.59", "Sn 2.10 -0.42 -1.59", "O 1.76 -1.86 -0.01", "O -1.74 -1.89 -0.01", "O 2.00 1.50 -0.41", "O -2.02 1.48 -0.42"], "next_states_found": [{"higher_by_eV": {"HSE06": 0.06}, "net_spin_μB": 0, "structure": "One O lies 1.12 Å beyond the sheet's outer plane of atoms, bridging two atoms, with 2 Sn at 1.93 and 2.08 Å. Of the host's atoms, these have drawn together: Sn–Sn from 3.78 to 3.16 Å. Of the host's atoms, these have drawn apart: O–Sn from 2.22 to 2.90 Å, O–Sn from 2.22 to 3.06 Å, O–Sn from 2.22 to 3.19 Å and O–Sn from 2.22 to 3.30 Å. The sheet bends by 0.3 Å across the cell."}]}, {"charge": -1, "method": "HSE06", "net_spin_μB": 1, "structure": "One O lies 0.84 Å along the normal and 0.64 Å sideways from a site of O, with 3 Sn at 2.07 and 2.10 (×2) Å. From it, that site's other neighbours are 1 Sn at 3.36 Å. One O lies 2.00 Å along the normal and 0.28 Å sideways from a site of O, with 2 Sn at 1.98 and 2.01 Å. Of the host's atoms, these have drawn apart: O–Sn from 2.22 to 2.67 Å. The sheet bends by 0.3 Å across the cell.", "largest_moments_μB": ["Sn 0.46", "O 0.14", "O 0.12", "Sn 0.05", "O 0.05", "O 0.05"], "Bader_charges_e": ["O -1.35", "O -1.28"], "one_electron_levels_in_the_gap_eV": {"HSE06": ["0.00: up, filled, 61% on Sn, 39% on O", "0.05 (×2): up, filled, 60% on Sn, 40% on O", "0.08: up, filled, 60% on Sn, 40% on O", "0.13: up, filled, 61% on Sn, 39% on O", "1.18: up, filled, 58% on Sn, 42% on O", "0.03 (×3): down, filled, 60% on Sn, 40% on O", "0.06: down, filled, 61% on Sn, 39% on O", "0.09: down, filled, 61% on Sn, 39% on O", "0.26: down, filled, 62% on Sn, 38% on O", "2.84: down, empty, 58% on Sn, 42% on O"], "r²SCAN+rVV10 with spin–orbit coupling": ["0.02 (×3): filled", "0.06 (×5): filled", "0.10 (×2): filled", "0.18: filled", "0.31: filled", "1.16: filled", "2.26: empty"]}, "charge_correction_eV": 0.75, "nearest_atoms": ["O 0.00 0.33 -0.89", "O 0.00 -0.03 1.97", "Sn 0.00 1.56 0.78", "Sn 0.00 -1.99 1.54", "Sn 1.99 -0.23 -1.29", "Sn -1.99 -0.23 -1.29", "O -1.72 -1.88 0.09", "O 1.72 -1.88 0.09", "O 2.07 1.66 -0.01", "O -2.07 1.66 -0.01", "O 0.00 3.49 -0.46"], "next_states_found": [{"higher_by_eV": {"HSE06": 0.06}, "net_spin_μB": 1, "structure": "One O lies 1.20 Å beyond the sheet's outer plane of atoms, bridging two atoms, with 2 Sn at 2.02 Å. Of the host's atoms, these have drawn apart: O–Sn from 2.22 to 3.19 Å and O–Sn from 2.22 to 3.22 Å. The sheet bends by 0.2 Å across the cell."}, {"higher_by_eV": {"HSE06": 0.28}, "net_spin_μB": 1, "structure": "One O lies 1.23 Å beyond the sheet's outer plane of atoms, bridging two atoms, with 2 Sn at 2.01 Å. Of the host's atoms, these have drawn apart: O–Sn from 2.22 to 3.25 Å, O–Sn from 2.22 to 3.26 Å and O–Sn from 2.22 to 3.45 Å (×2). The sheet bends by 0.4 Å across the cell."}]}, {"charge": -2, "method": "HSE06", "net_spin_μB": 0, "structure": "One O lies 1.19 Å beyond the sheet's outer plane of atoms, bridging two atoms, with 2 Sn at 2.02 Å. Of the host's atoms, these have drawn apart: O–Sn from 2.22 to 3.19 Å, O–Sn from 2.22 to 3.20 Å and O–Sn from 2.22 to 3.22 Å (×2). The sheet bends by 0.2 Å across the cell.", "Bader_charges_e": ["O -1.33"], "one_electron_levels_in_the_gap_eV": {"HSE06": ["0.04: filled, 62% on Sn, 38% on O", "0.13 (×2): filled, 61% on Sn, 39% on O", "0.23: filled, 63% on Sn, 37% on O", "0.34: filled, 60% on Sn, 40% on O", "3.95: empty, 69% on Sn, 31% on O"], "r²SCAN+rVV10 with spin–orbit coupling": ["0.09 (×2): filled", "0.15 (×2): filled", "0.19 (×4): filled", "0.25 (×2): filled", "0.38 (×2): filled", "3.38 (×2): empty"]}, "charge_correction_eV": 2.93, "nearest_atoms": ["O 0.00 0.00 2.54", "Sn 1.60 0.94 1.74", "Sn -1.61 0.94 1.74", "O 0.00 1.42 0.30", "O 1.87 -0.68 0.32", "O -1.87 -0.68 0.33", "Sn 1.77 -2.68 1.37", "Sn -1.79 -2.68 1.37"], "next_states_found": [{"higher_by_eV": {"HSE06": 0.18}, "net_spin_μB": 0, "structure": "One O lies 0.84 Å along the normal and 0.63 Å sideways from a site of O, with 3 Sn at 2.08, 2.10 and 2.13 Å. From it, that site's other neighbours are 1 Sn at 3.36 Å. One O lies 1.06 Å beyond the sheet's outer plane of atoms, bridging two atoms, with 2 Sn at 1.99 Å. Of the host's atoms, these have drawn apart: O–Sn from 2.22 to 2.98 Å, O–Sn from 2.22 to 3.17 Å, O–Sn from 2.22 to 3.31 Å and O–Sn from 2.22 to 3.38 Å. The sheet bends by 0.3 Å across the cell."}]}], "lowest_neutral_shapes_of_the_search": [{"method": "r²SCAN+rVV10, roughly, in the small cell", "above_the_lowest_eV": 0.0, "net_spin_μB": 0, "structure": "One O lies 1.15 Å along the normal and 0.36 Å sideways from a site of O, with 3 Sn at 2.01 and 2.16 (×2) Å. From it, that site's other neighbours are 4 O at 2.68 (×2) and 2.94 (×2) Å and 1 Sn at 3.45 Å. One O lies 1.93 Å along the normal and 0.42 Å sideways from a site of O, with 2 Sn at 1.91 and 2.10 Å. The sheet bends by 0.3 Å across the cell."}, {"method": "r²SCAN+rVV10, roughly, in the small cell", "above_the_lowest_eV": 0.17, "net_spin_μB": 0, "structure": "One O lies 1.14 Å beyond the sheet's outer plane of atoms, bridging two atoms, with 2 Sn at 1.93 and 2.10 Å. Of the host's atoms, these have drawn together: Sn–Sn from 3.76 to 3.17 Å. Of the host's atoms, these have drawn apart: O–Sn from 2.21 to 2.82 Å, O–Sn from 2.21 to 3.02 Å, O–Sn from 2.21 to 3.07 Å and O–Sn from 2.21 to 3.26 Å. The sheet bends by 0.2 Å across the cell."}, {"method": "r²SCAN+rVV10, roughly, in the small cell", "above_the_lowest_eV": 0.18, "net_spin_μB": 0, "structure": "One O lies 1.07 Å beyond the sheet's outer plane of atoms, bridging two atoms, with 2 Sn at 1.92 and 2.14 Å. Of the host's atoms, these have drawn apart: O–Sn from 2.21 to 2.83 Å. The sheet bends by 0.2 Å across the cell."}], "run_times": ["r²SCAN+rVV10 single point in our DFT code (64 atoms): 26 s on 4 vCPUs (AMD EPYC).", "r²SCAN+rVV10 rough relaxations of the search, up to eight in turn, in our DFT code, 16 runs (65 atoms): 66 to 3,048 s each on 4 vCPUs (AMD EPYC, Intel Xeon).", "relaxations with a learned potential, and not DFT (65 atoms): 15 s on one shared H100.", "relaxations with the learned potential PET-MAD, and not DFT (65 atoms): 164 s on 16 vCPUs (AMD EPYC).", "r²SCAN+rVV10 single point in our DFT code, 7 runs (100 to 101 atoms): 32 to 113 s each on 16 vCPUs (AMD EPYC, Intel Xeon).", "r²SCAN+rVV10 relaxation in our DFT code, 13 runs (101 atoms): 74 to 356 s each on 16 vCPUs (AMD EPYC, Intel Xeon).", "HSE06 single point in our DFT code (100 atoms): 16 s on one H200.", "HSE06 relaxation in our DFT code, 19 runs (101 atoms): 12 to 31 s each on one H200.", "HSE06 search for a lower electronic state in our DFT code, 5 runs (101 atoms): 27 to 34 s each on one H200.", "r²SCAN+rVV10 search for a lower electronic state in our DFT code, 6 runs (101 atoms): 87 to 207 s each on 16 vCPUs (AMD EPYC, Intel Xeon).", "screened hybrid single point in our DFT code (100 atoms): 31 s on one H200.", "screened hybrid single point with a search for a lower electronic state in our DFT code, 5 runs (101 atoms): 35 to 91 s each on one H200.", "rev-vdW-DF2 single point in our DFT code (100 atoms): 28 s on 16 vCPUs (AMD EPYC).", "rev-vdW-DF2 relaxation with a search for a lower electronic state in our DFT code, 5 runs (101 atoms): 68 to 224 s each on 16 vCPUs (AMD EPYC, Intel Xeon).", "r²SCAN+rVV10 spin–orbit single point in our DFT code (100 atoms): 14 s on one H100.", "r²SCAN+rVV10 spin–orbit single point with a search for a lower electronic state in our DFT code, 5 runs (101 atoms): 10 to 22 s each on one H200.", "HSE06 search for a lower electronic state in our DFT code, 3 runs (101 atoms): 969 to 1,668 s each on 16 vCPUs (AMD EPYC, Intel Xeon)."]}